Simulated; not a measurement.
{"material": "P4/mmm Sr₂Nb₅O₉(001) on P6₄22 TaSi₂(0001)", "family": "joints between two conductors", "design": {"substrate": "TaSi2", "film": "Sr2Nb5O9", "fit": 1}, "method": "One abrupt interface between two stoichiometric slabs in vacuum, at 0 K, with the film strained to the substrate. Indices are on the axes of each space group's standard setting. Each crystal was relaxed beforehand in r²SCAN+rVV10 in VASP. The learned potential PET-MAD ranked its faces and endings, and with D3 chose the arrangement, and but for magnetic metals and some other magnets set the film's thinning and inner displacements and each slab's far face, which DFT holds as they are. r²SCAN+rVV10 in our DFT code (PAW, 480 eV, dipole correction) relaxed up to 6 Å on each side of the interface, and the same atoms of each slab alone, for up to three pairs of endings. The values are those of the pair with the highest work of separation less the cost of its two cuts, which is the potential's less what the bare slabs gain in DFT.", "check_against_measurements": {"summary": "The works were compared with published values for 30 pairs. The 6 pairs of solid elements, whose values rest on estimated surface energies, were 0.27 J/m² off (root mean square), but the 24 of a metal on a carbide, nitride or boride, mostly measured as liquid drops and then raised by 28% (the median by which the solid metals' calculated surface energies exceed their liquids' measured surface tensions), were 1.3 J/m² too high on average, and their differences hardly beat predicting none (1.15 against 1.26 J/m²). The work functions of 41 faces, nearly all of elements, were 0.31 eV off, and 0.11 eV too low on average. Works between other compounds, and the distance, are unchecked. About a fifth of the library was added after this comparison: most of its magnets, ordered alloys and semimetals, every crystal of over 24 atoms, and those with Pr, Nd or a noble gas.", "properties": {"work of separation": {"bar": "missed, with an error in a change of 1.18 J/m², against a bar of 0.45 and 1.44 for predicting no change", "least_change_taken_as_resolved": "1.45 J/m²"}, "contact potential": {"bar": "missed, with an error in a change of 0.41 eV, against a bar of 0.30 and 0.82 for predicting no change", "least_change_taken_as_resolved": "0.45 eV"}}}, "warnings": ["Nothing tests how far the two crystals would react in time, or whether this interface could be grown. Other faces, endings or oxygen contents can give very different values."], "substrate": {"formula": "TaSi2", "space_group": "P6_422", "lattice_lengths_A": [4.767, 4.767, 6.553], "face": "(0001)", "cells_in_the_ending": 1, "outer_planes_before_relaxing": "TaSi₂, TaSi₂ at 2.2 Å", "on_the_relaxed_bare_face": "each element's outermost atom lies at a depth of 0.0 Å for Si and 0.2 Å for Ta", "bare_work_function_eV": 4.26}, "film": {"formula": "Sr2Nb5O9", "space_group": "P4/mmm", "lattice_lengths_A": [4.14, 4.14, 12.001], "face": "(001)", "cells_in_the_ending": 1, "outer_planes_before_relaxing": "NbO₂, Nb₂O at 2.1 Å", "on_the_relaxed_bare_face": "each element's outermost atom lies at a depth of 0.0 Å for O, 0.1 Å for Nb and 6.0 Å for Sr", "note": "The lattice lengths are the unstrained crystal's, and the bare levels the strained film's.", "bare_work_function_eV": 2.69}, "fit": "6 cells of Sr₂Nb₅O₉(001) on 5 of TaSi₂(0001), with [010] along [1-100], in 98.4 Å² and 186 atoms; the film is strained by −0.3% and −4.0% in the plane and +1.4% along its normal", "values": {"work_of_separation_J_per_m2": 2.28, "shortest_distance_across_A": 2.31, "contact_potential_eV": -1.57}, "standard_errors": {}, "definitions": {"work_of_separation_J_per_m2": "The energy to part the interface into two relaxed slabs, with the film still strained.", "shortest_distance_across_A": "The shortest distance between an atom of the substrate and one of the film.", "contact_potential_eV": "The film's work function less the substrate's, on the bare faces that join."}, "search": ["the learned potential PET-MAD, with D3's dispersion, relaxed 32 placings of 2 pairs of endings, and has a work of separation of 2.16 J/m² for this one", "TaSi₂ ends, before relaxing and in one cell of its face, in TaSi₂, TaSi₂ at 2.2 Å", "Sr₂Nb₅O₉ ends, before relaxing and in one cell of its face, in NbO₂, Nb₂O at 2.1 Å"], "other_endings": ["in the same DFT with Sr₂Nb₅O₉ ending in SrO, NbO₂ at 2.0 Å, which ranks 0.72 J/m² behind: contact potential −2.29 eV and work of separation 1.56 J/m², with a bare work function of 1.97 eV for Sr₂Nb₅O₉ and O–Ta nearest across (its joined cell's furthest atom, of O, moved 0.54 Å)"], "bonding": "shortest distance across 2.31 Å (O–Ta, the film's atom first); contacts within 1.17 times their covalent radii and 0.7 Å of both atoms' shortest: O–Ta 4.1 per nm² at 2.31–2.70 Å, Nb–Si 12.2 per nm² at 2.47–2.96 Å, Nb–Ta 5.1 per nm² at 3.01–3.22 Å", "structure": {"cell_A": [[0.0, 8.257, 0.0], [-11.918, -4.129, 0.0], [0.0, 0.0, 38.4]], "symbols": "Ta Si Si Ta Si Si Ta Si Si Ta Si Si Ta Si Si Ta Si Si Ta Si Si Ta Si Si Ta Si Si Ta Si Si Ta Si Si Ta Si Si Ta Si Si Ta Si Si Ta Si Si Ta Si Si Ta Si Si Ta Si Si Ta Si Si Ta Si Si Ta Si Si Ta Si Si Ta Si Si Ta Si Si Ta Si Si Ta Si Si Ta Si Si Ta Si Si Ta Si Si Ta Si Si Sr O Nb O O O Sr O O Nb Nb Nb O Nb O O Sr O Nb O O O Sr O O Nb Nb Nb O Nb O O Sr O Nb O O O Sr O O Nb Nb Nb O Nb O O Sr O Nb O O O Sr O O Nb Nb Nb O Nb O O Sr O Nb O O O Sr O O Nb Nb Nb O Nb O O Sr O Nb O O O Sr O O Nb Nb Nb O Nb O O", "substrate_atoms": 90, "positions_from_the_learned_potential_A": [[-8.34, 2.06, 7.5], [-10.76, 3.4, 7.39], [-5.93, 0.73, 7.39], [-7.15, 0.0, 9.59], [-7.15, 2.82, 9.59], [-9.54, 1.31, 9.59], [-5.96, 2.06, 11.76], [-8.29, 3.47, 11.76], [-8.39, 0.67, 11.76], [-8.35, 2.06, 13.96], [-10.78, 3.47, 13.92], [-5.9, 0.66, 13.92], [-7.16, 0.0, 16.06], [-7.12, 2.82, 16.1], [-9.55, 1.31, 16.16], [-5.91, 2.11, 18.36], [-8.27, 3.45, 18.24], [-8.23, 0.77, 18.26], [-3.57, 2.06, 7.5], [-6.0, 3.4, 7.39], [-1.16, 0.73, 7.39], [-2.38, 0.0, 9.59], [-2.38, 2.82, 9.59], [-4.77, 1.31, 9.59], [-1.19, 2.06, 11.76], [-3.52, 3.47, 11.76], [-3.63, 0.67, 11.76], [-3.58, 2.06, 13.97], [-6.02, 3.48, 13.92], [-1.13, 0.66, 13.92], [-2.39, -0.01, 16.08], [-2.35, 2.81, 16.14], [-4.8, 1.31, 16.14], [-1.25, 2.01, 18.36], [-3.55, 3.42, 18.27], [-3.6, 0.71, 18.26], [-5.96, 6.19, 7.5], [-8.38, -0.73, 7.39], [-3.54, 4.86, 7.39], [-4.77, 4.13, 9.59], [-4.76, -1.31, 9.59], [-7.15, 5.44, 9.59], [-3.58, 6.19, 11.76], [-5.91, -0.66, 11.76], [-6.01, 4.79, 11.76], [-5.96, -2.06, 13.95], [-8.41, -0.66, 13.92], [-3.53, 4.79, 13.92], [-4.76, 4.13, 16.08], [-4.75, -1.31, 16.08], [-7.2, 5.43, 16.11], [-3.57, 6.19, 18.21], [-6.03, -0.85, 18.15], [-5.99, 4.85, 18.24], [-10.72, -2.06, 7.5], [-1.23, 3.4, 7.39], [-8.31, 4.86, 7.39], [-9.54, 4.13, 9.59], [-9.53, -1.31, 9.59], [-0.0, 1.31, 9.59], [-8.34, -2.06, 11.76], [-10.68, -0.66, 11.76], [-10.78, -3.46, 11.76], [-10.72, -2.06, 13.96], [-1.26, 3.47, 13.92], [-8.29, 4.79, 13.92], [-9.54, 4.13, 16.07], [-9.52, -1.31, 16.16], [-0.04, 1.3, 16.1], [-8.46, -2.09, 18.38], [-10.84, -0.77, 18.26], [-10.8, -3.45, 18.24], [-1.19, 6.19, 7.5], [-3.61, -0.73, 7.39], [-10.69, 0.73, 7.39], [-0.0, 4.13, 9.59], [-11.91, 2.82, 9.59], [-2.38, 5.44, 9.59], [-10.73, 2.06, 11.76], [-1.14, 7.59, 11.76], [-1.24, 4.79, 11.76], [-1.19, 6.19, 13.95], [-3.63, -0.65, 13.92], [-10.66, 0.66, 13.92], [-11.91, -0.0, 16.06], [-11.87, 2.82, 16.11], [-2.4, 5.43, 16.08], [-10.61, 2.09, 18.38], [-1.17, 7.55, 18.24], [-1.12, 4.98, 18.15], [-3.57, 2.07, 30.74], [-5.57, 4.11, 31.01], [-5.56, 4.13, 29.03], [-3.58, 4.13, 29.03], [-5.56, 2.06, 29.04], [-5.57, 4.12, 27.06], [-3.57, 2.07, 26.85], [-3.58, 4.1, 25.14], [-5.58, 2.06, 25.03], [-5.57, 4.12, 24.92], [-3.62, 4.13, 22.98], [-5.57, 2.11, 22.85], [-3.58, 2.06, 22.86], [-5.54, 4.2, 20.74], [-3.52, 4.14, 20.99], [-5.64, 2.09, 20.57], [-3.57, 6.2, 30.74], [-5.57, -0.02, 31.01], [-5.56, -0.0, 29.03], [-3.58, 0.0, 29.03], [-5.56, 6.19, 29.04], [-5.57, -0.01, 27.06], [-3.57, 6.2, 26.85], [-3.58, 0.03, 25.14], [-5.58, 6.19, 25.15], [-5.57, 0.0, 24.94], [-3.53, -0.0, 22.98], [-5.56, 6.15, 22.97], [-3.58, 6.19, 23.08], [-5.54, -0.01, 20.41], [-3.64, -0.04, 20.98], [-5.52, 6.24, 20.96], [-7.54, 2.07, 30.74], [-9.55, 4.11, 31.01], [-9.54, 4.13, 29.03], [-7.55, 4.13, 29.03], [-9.53, 2.06, 29.04], [-9.54, 4.12, 27.06], [-7.55, 2.07, 26.85], [-7.56, 4.11, 25.09], [-9.54, 2.07, 25.01], [-9.53, 4.13, 24.89], [-7.52, 4.13, 22.89], [-9.55, 2.03, 22.81], [-7.56, 2.07, 22.86], [-9.53, 4.13, 20.42], [-7.55, 4.09, 20.91], [-9.82, 2.06, 20.58], [-7.54, -2.06, 30.74], [-9.55, -0.02, 31.01], [-9.54, -0.0, 29.03], [-7.55, 0.0, 29.03], [-9.53, -2.07, 29.04], [-9.54, -0.01, 27.06], [-7.55, -2.06, 26.85], [-7.55, 0.02, 25.09], [-9.53, -2.06, 25.01], [-9.53, 0.0, 24.88], [-7.57, 0.01, 22.89], [-9.52, -2.04, 22.82], [-7.55, -2.06, 22.99], [-9.53, -0.0, 20.4], [-7.51, 0.01, 20.94], [-9.26, -2.06, 20.58], [-11.51, 2.07, 30.74], [-1.6, -0.02, 31.01], [-1.59, -0.0, 29.03], [-11.52, 4.13, 29.03], [-1.59, 6.19, 29.04], [-1.6, -0.01, 27.06], [-11.52, 2.07, 26.85], [-11.51, 4.15, 25.09], [-1.58, 6.19, 25.15], [-1.58, 0.01, 24.92], [-11.55, 4.12, 22.89], [-1.59, 6.23, 22.98], [-11.52, 2.06, 22.99], [-1.61, -0.07, 20.75], [-11.51, 4.15, 20.91], [-1.64, 6.14, 20.96], [-11.51, -2.06, 30.74], [-1.6, 4.11, 31.01], [-1.59, 4.13, 29.03], [-11.52, 0.0, 29.03], [-1.59, 2.06, 29.04], [-1.6, 4.12, 27.06], [-11.52, -2.06, 26.85], [-11.52, -0.02, 25.09], [-1.58, 2.07, 25.03], [-1.58, 4.12, 24.94], [-11.49, -0.01, 22.89], [-1.58, 2.01, 22.84], [-11.51, -2.07, 22.85], [-1.61, 4.14, 20.41], [-11.56, -0.02, 20.94], [-1.51, 2.04, 20.57]], "relaxed_positions_A": [[-8.34, 2.06, 7.5], [-10.76, 3.4, 7.39], [-5.93, 0.73, 7.39], [-7.15, 0.0, 9.59], [-7.15, 2.82, 9.59], [-9.54, 1.31, 9.59], [-5.96, 2.06, 11.76], [-8.29, 3.47, 11.76], [-8.39, 0.67, 11.76], [-8.33, 2.06, 13.95], [-10.79, 3.48, 13.94], [-5.88, 0.66, 13.95], [-7.16, -0.01, 16.08], [-7.12, 2.81, 16.16], [-9.53, 1.3, 16.17], [-5.89, 2.09, 18.43], [-8.3, 3.46, 18.32], [-8.24, 0.76, 18.33], [-3.57, 2.06, 7.5], [-6.0, 3.4, 7.39], [-1.16, 0.73, 7.39], [-2.38, 0.0, 9.59], [-2.38, 2.82, 9.59], [-4.77, 1.31, 9.59], [-1.19, 2.06, 11.76], [-3.52, 3.47, 11.76], [-3.63, 0.67, 11.76], [-3.58, 2.07, 13.96], [-6.02, 3.47, 13.96], [-1.13, 0.66, 13.96], [-2.4, -0.01, 16.13], [-2.37, 2.81, 16.19], [-4.78, 1.32, 16.19], [-1.26, 2.04, 18.43], [-3.59, 3.46, 18.42], [-3.57, 0.67, 18.42], [-5.96, 6.19, 7.5], [-8.38, -0.73, 7.39], [-3.54, 4.86, 7.39], [-4.77, 4.13, 9.59], [-4.76, -1.31, 9.59], [-7.15, 5.44, 9.59], [-3.58, 6.19, 11.76], [-5.91, -0.66, 11.76], [-6.01, 4.79, 11.76], [-5.96, -2.06, 13.95], [-8.42, -0.66, 13.94], [-3.52, 4.78, 13.95], [-4.75, 4.14, 16.13], [-4.75, -1.3, 16.15], [-7.2, 5.44, 16.12], [-3.58, 6.19, 18.28], [-6.07, -0.83, 18.26], [-6.04, 4.86, 18.27], [-10.72, -2.06, 7.5], [-1.23, 3.4, 7.39], [-8.31, 4.86, 7.39], [-9.54, 4.13, 9.59], [-9.53, -1.31, 9.59], [-0.0, 1.31, 9.59], [-8.34, -2.06, 11.76], [-10.68, -0.66, 11.76], [-10.78, -3.46, 11.76], [-10.74, -2.06, 13.95], [-1.27, 3.47, 13.95], [-8.28, 4.78, 13.94], [-9.53, 4.13, 16.1], [-9.54, -1.3, 16.17], [-0.04, 1.32, 16.15], [-8.44, -2.1, 18.3], [-10.83, -0.76, 18.33], [-10.77, -3.46, 18.32], [-1.19, 6.19, 7.5], [-3.61, -0.73, 7.39], [-10.69, 0.73, 7.39], [-0.0, 4.13, 9.59], [-11.91, 2.82, 9.59], [-2.38, 5.44, 9.59], [-10.73, 2.06, 11.76], [-1.14, 7.59, 11.76], [-1.24, 4.79, 11.76], [-1.19, 6.19, 13.95], [-3.63, -0.65, 13.95], [-10.65, 0.66, 13.94], [-11.91, 0.01, 16.08], [-11.87, 2.82, 16.12], [-2.4, 5.43, 16.15], [-10.63, 2.1, 18.3], [-1.11, 7.53, 18.27], [-1.08, 4.96, 18.26], [-3.57, 2.07, 30.85], [-5.57, 4.11, 31.12], [-5.56, 4.13, 29.13], [-3.58, 4.13, 29.14], [-5.56, 2.06, 29.14], [-5.57, 4.12, 27.16], [-3.57, 2.07, 26.96], [-3.58, 4.1, 25.3], [-5.6, 2.06, 25.15], [-5.58, 4.12, 25.03], [-3.58, 4.12, 23.15], [-5.57, 2.06, 22.95], [-3.58, 2.06, 22.96], [-5.45, 4.16, 20.61], [-3.55, 4.12, 21.19], [-5.65, 2.06, 20.74], [-3.57, 6.2, 30.85], [-5.57, -0.02, 31.12], [-5.56, 0.0, 29.13], [-3.58, 0.0, 29.14], [-5.56, 6.19, 29.14], [-5.57, -0.0, 27.16], [-3.57, 6.2, 26.96], [-3.58, 0.03, 25.3], [-5.59, 6.19, 25.25], [-5.58, 0.0, 25.03], [-3.57, 0.0, 23.15], [-5.56, 6.19, 23.08], [-3.58, 6.19, 23.1], [-5.49, -0.04, 20.53], [-3.61, 0.01, 21.19], [-5.48, 6.19, 21.03], [-7.54, 2.07, 30.85], [-9.55, 4.11, 31.12], [-9.53, 4.13, 29.13], [-7.55, 4.13, 29.14], [-9.53, 2.06, 29.14], [-9.54, 4.12, 27.16], [-7.55, 2.07, 26.96], [-7.56, 4.11, 25.17], [-9.55, 2.06, 25.14], [-9.54, 4.13, 24.98], [-7.55, 4.12, 22.95], [-9.55, 2.07, 22.95], [-7.56, 2.06, 22.89], [-9.54, 4.13, 20.54], [-7.49, 4.13, 20.97], [-9.7, 2.06, 20.83], [-7.54, -2.06, 30.85], [-9.55, -0.02, 31.12], [-9.53, 0.0, 29.13], [-7.55, 0.0, 29.14], [-9.53, -2.07, 29.14], [-9.54, -0.0, 27.16], [-7.55, -2.06, 26.96], [-7.56, 0.02, 25.19], [-9.52, -2.06, 25.15], [-9.54, -0.0, 24.98], [-7.55, -0.0, 22.96], [-9.52, -2.07, 22.95], [-7.54, -2.07, 22.97], [-9.54, 0.0, 20.45], [-7.5, -0.01, 20.99], [-9.37, -2.06, 20.83], [-11.51, 2.07, 30.85], [-1.6, -0.02, 31.12], [-1.59, 0.0, 29.13], [-11.52, 4.13, 29.14], [-1.59, 6.19, 29.14], [-1.6, -0.0, 27.16], [-11.52, 2.07, 26.96], [-11.51, 4.15, 25.17], [-1.57, 6.19, 25.25], [-1.57, 0.01, 25.03], [-11.53, 4.13, 22.95], [-1.59, 6.2, 23.08], [-11.53, 2.07, 22.97], [-1.71, -0.03, 20.61], [-11.58, 4.13, 20.97], [-1.68, 6.19, 21.03], [-11.51, -2.06, 30.85], [-1.6, 4.11, 31.12], [-1.59, 4.13, 29.13], [-11.52, 0.0, 29.14], [-1.59, 2.06, 29.14], [-1.6, 4.12, 27.16], [-11.52, -2.06, 26.96], [-11.51, -0.02, 25.19], [-1.56, 2.07, 25.15], [-1.58, 4.12, 25.03], [-11.53, 0.0, 22.96], [-1.58, 2.07, 22.95], [-11.51, -2.06, 22.9], [-1.67, 4.17, 20.53], [-11.57, 0.01, 20.99], [-1.5, 2.07, 20.74]], "largest_force_eV_per_A": 0.048}, "run_times": ["structure search with the learned potential PET-MAD and D3 (186 atoms): 330 s on 16 vCPUs (Intel Xeon).", "r²SCAN+rVV10 relaxation of a slab in our DFT code, 4 runs (96 to 186 atoms): 300 to 4,040 s each on 16 vCPUs (AMD EPYC, Intel Xeon).", "r²SCAN+rVV10 single point of a slab in our DFT code (186 atoms): 796 s on 60 vCPUs (AMD EPYC).", "r²SCAN+rVV10 relaxation of a slab in our DFT code, 2 runs (90 to 186 atoms): 125 to 693 s each on 16 vCPUs (Intel Xeon).", "r²SCAN+rVV10 single point of a slab in our DFT code (90 atoms): 68 s on 16 vCPUs (Intel Xeon).", "r²SCAN+rVV10 single point of a slab in our DFT code, 2 runs (96 atoms): 435 to 457 s each on 16 vCPUs (Intel Xeon).", "r²SCAN+rVV10 single point of a slab in our DFT code (186 atoms): 233 s on 60 vCPUs (AMD EPYC)."]}